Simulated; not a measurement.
{"series": "Capture at the (+2/+1) level of As on a cation's site, in several hosts", "what_changes": "the host", "about": "These values are gathered from the members' own records, and the series may have further members that aren't given here. A pair of members is compared in the methods that have both. The methods disagree on it if two put it in opposite orders, each by more than any stated margin, and it's otherwise too close to tell if one is within that margin. Signs are counted likewise. A percentage is null where the mean size is within the margin. Agreement between methods doesn't show that they're right.", "quantities": [{"quantity": "the level above the valence band, in eV", "methods_and_checks": ["DFT, in supercells of 120 to 224 sites, with the screened hybrid HSE06, r²SCAN with 1/ε∞ of exact exchange (DD-r²SCAN), the middle-range hybrid HISS and plain r²SCAN. Each has its own band edges and its own curves, along the line between the two charges' minima. A small v is a vacancy. HSE06's levels passed their lab check, missing 55 measured ones, mostly in Si, Ge and GaN, by 0.13 eV on average (10% of the gap), while HISS's and r²SCAN's failed it. HSE06's differences within a host missed by 0.14 eV, nearly their own mean size, its only three in oxides were about 0.4 eV too shallow, and no gate oxide or silicon nitride was checked."], "members": [{"member": "As_Ga in In₀.₅Ga₀.₅As, with In and Ga in alternate (001) planes (the real alloy is mostly random)", "HSE06": 0.28, "r²SCAN": 0.01}, {"member": "As_In in In₀.₅Ga₀.₅As, with In and Ga in alternate (001) planes (the real alloy is mostly random)", "HISS": 0.57}, {"member": "As_Ga in zinc-blende GaAs", "HSE06": 0.49}, {"member": "As_In in zinc-blende InP", "HSE06": 0.63, "DD-r²SCAN": 0.59, "HISS": 0.85, "r²SCAN": 0.32}, {"member": "As_B in zinc-blende BAs", "HSE06": 0.84, "DD-r²SCAN": 0.8, "HISS": 1.14, "r²SCAN": 0.47}, {"member": "As_Al in zinc-blende AlAs", "HSE06": 0.69, "HISS": 0.93}, {"member": "As_Ga in zinc-blende GaP", "note": "Its own record has further notes.", "HSE06": 0.8, "DD-r²SCAN": 0.74, "HISS": 1.05, "r²SCAN": 0.43}, {"member": "As_Zn in wurtzite ZnO", "note": "+2 is never the stable charge. Its own record has further notes.", "HSE06": 1.24, "DD-r²SCAN": 1.59, "HISS": 1.63, "r²SCAN": 0.31}, {"member": "As_Ga in wurtzite GaN", "note": "+1 is never the stable charge.", "HSE06": 3.01, "DD-r²SCAN": 3.17, "HISS": 3.52, "r²SCAN": 2.26}, {"member": "As_Ga in β-Ga₂O₃", "note": "It lies on site 1 of Ga's 2 kinds (4 O at a mean 1.84 Å in the crystal). +1 is never the stable charge.", "HSE06": 3.62, "DD-r²SCAN": 4.37, "HISS": 4.47, "r²SCAN": 2.56}, {"member": "As_Al in wurtzite AlN", "note": "+1 is never the stable charge.", "HSE06": 3.61, "DD-r²SCAN": 4.11, "HISS": 4.27, "r²SCAN": 2.84}, {"member": "As_Al in α-Al₂O₃", "note": "+1 is never the stable charge.", "HSE06": 4.0, "DD-r²SCAN": 5.24, "HISS": 4.85, "r²SCAN": 3.04}]}, {"quantity": "the mean of the two charges' relaxation energies, in eV", "methods_and_checks": ["DFT, in supercells of 120 to 224 sites, with the screened hybrid HSE06, r²SCAN with 1/ε∞ of exact exchange (DD-r²SCAN), the middle-range hybrid HISS and plain r²SCAN. Each has its own band edges and its own curves, along the line between the two charges' minima. A small v is a vacancy. These missed their lab check: 20 in HSE06, mostly in GaN, were too large by 0.17 eV on average (53% of their mean), as an offset and not a factor, though changes within a host were good to 28%."], "members": [{"member": "As_Ga in In₀.₅Ga₀.₅As, with In and Ga in alternate (001) planes (the real alloy is mostly random)", "HSE06": 0.17, "DD-r²SCAN": 0.17}, {"member": "As_In in In₀.₅Ga₀.₅As, with In and Ga in alternate (001) planes (the real alloy is mostly random)", "HSE06": 0.17, "DD-r²SCAN": 0.17}, {"member": "As_Ga in zinc-blende GaAs"}, {"member": "As_In in zinc-blende InP", "HSE06": 0.26, "DD-r²SCAN": 0.27}, {"member": "As_B in zinc-blende BAs", "HSE06": 0.07, "DD-r²SCAN": 0.08, "HISS": 0.08, "r²SCAN": 0.07}, {"member": "As_Al in zinc-blende AlAs"}, {"member": "As_Ga in zinc-blende GaP", "note": "Its own record has further notes.", "HISS": 0.27}, {"member": "As_Zn in wurtzite ZnO", "note": "+2 is never the stable charge. Its own record has further notes. r²SCAN's rests on an extended curve.", "HSE06": 1.33, "DD-r²SCAN": 1.45, "HISS": 1.61, "r²SCAN": 1.09}, {"member": "As_Ga in wurtzite GaN", "note": "+1 is never the stable charge. HSE06's, DD-r²SCAN's, HISS's and r²SCAN's rest on an extended curve.", "HSE06": 1.14, "DD-r²SCAN": 1.37, "HISS": 1.64, "r²SCAN": 1.06}, {"member": "As_Ga in β-Ga₂O₃", "note": "It lies on site 1 of Ga's 2 kinds (4 O at a mean 1.84 Å in the crystal). +1 is never the stable charge. HSE06's, DD-r²SCAN's, HISS's and r²SCAN's rest on an extended curve.", "DD-r²SCAN": 2.27, "HISS": 2.4, "r²SCAN": 1.68}, {"member": "As_Al in wurtzite AlN", "note": "+1 is never the stable charge.", "HSE06": 1.39, "DD-r²SCAN": 1.64, "HISS": 1.74, "r²SCAN": 1.32}, {"member": "As_Al in α-Al₂O₃", "note": "+1 is never the stable charge.", "HSE06": 2.02, "DD-r²SCAN": 2.25, "HISS": 2.22}]}, {"quantity": "the classical barrier to capturing an electron, in eV, where the level is in the gap and the curves give one under 2.5", "methods_and_checks": ["DFT, in supercells of 120 to 224 sites, with the screened hybrid HSE06, r²SCAN with 1/ε∞ of exact exchange (DD-r²SCAN), the middle-range hybrid HISS and plain r²SCAN. Each has its own band edges and its own curves, along the line between the two charges' minima. A small v is a vacancy. These missed their lab check: half of 16 in HSE06 were 0.12 to 2.3 eV where the measured activation energy is under 0.09, so a high one doesn't show that the real capture is slow."], "members": [{"member": "As_Ga in In₀.₅Ga₀.₅As, with In and Ga in alternate (001) planes (the real alloy is mostly random)", "HSE06": 0.05, "r²SCAN": 0.03}, {"member": "As_In in In₀.₅Ga₀.₅As, with In and Ga in alternate (001) planes (the real alloy is mostly random)", "HSE06": 0.01, "DD-r²SCAN": 0.03, "HISS": 0.04, "r²SCAN": 0.0}, {"member": "As_Ga in zinc-blende GaAs", "note": "HSE06's, DD-r²SCAN's, HISS's and r²SCAN's rest on an extended curve."}, {"member": "As_In in zinc-blende InP", "note": "HSE06's, DD-r²SCAN's, HISS's and r²SCAN's rest on an extended curve."}, {"member": "As_B in zinc-blende BAs", "note": "HSE06's is over 2.5."}, {"member": "As_Al in zinc-blende AlAs", "note": "HSE06's, DD-r²SCAN's and r²SCAN's rest on an extended curve."}, {"member": "As_Ga in zinc-blende GaP", "note": "Its own record has further notes. HSE06's, DD-r²SCAN's, HISS's and r²SCAN's rest on an extended curve."}, {"member": "As_Zn in wurtzite ZnO", "note": "+2 is never the stable charge. Its own record has further notes. r²SCAN's rests on an extended curve.", "HSE06": 0.0, "DD-r²SCAN": 0.09, "HISS": 0.02, "r²SCAN": 0.01}, {"member": "As_Ga in wurtzite GaN", "note": "+1 is never the stable charge. HSE06's, DD-r²SCAN's, HISS's and r²SCAN's rest on an extended curve."}, {"member": "As_Ga in β-Ga₂O₃", "note": "It lies on site 1 of Ga's 2 kinds (4 O at a mean 1.84 Å in the crystal). +1 is never the stable charge. HSE06's, DD-r²SCAN's, HISS's and r²SCAN's rest on an extended curve."}, {"member": "As_Al in wurtzite AlN", "note": "+1 is never the stable charge. HSE06's and r²SCAN's rest on an extended curve."}, {"member": "As_Al in α-Al₂O₃", "note": "+1 is never the stable charge. HSE06's, DD-r²SCAN's, HISS's and r²SCAN's rest on an extended curve."}]}, {"quantity": "the classical barrier to capturing a hole, in eV, where the level is in the gap and the curves give one under 2.5", "methods_and_checks": ["DFT, in supercells of 120 to 224 sites, with the screened hybrid HSE06, r²SCAN with 1/ε∞ of exact exchange (DD-r²SCAN), the middle-range hybrid HISS and plain r²SCAN. Each has its own band edges and its own curves, along the line between the two charges' minima. A small v is a vacancy. These missed their lab check: half of 16 in HSE06 were 0.12 to 2.3 eV where the measured activation energy is under 0.09, so a high one doesn't show that the real capture is slow."], "members": [{"member": "As_Ga in In₀.₅Ga₀.₅As, with In and Ga in alternate (001) planes (the real alloy is mostly random)", "HSE06": 0.02, "DD-r²SCAN": 0.0, "HISS": 0.09, "r²SCAN": 0.03}, {"member": "As_In in In₀.₅Ga₀.₅As, with In and Ga in alternate (001) planes (the real alloy is mostly random)", "HSE06": 0.08, "DD-r²SCAN": 0.04, "r²SCAN": 0.0}, {"member": "As_Ga in zinc-blende GaAs", "r²SCAN": 0.01}, {"member": "As_In in zinc-blende InP", "r²SCAN": 0.01}, {"member": "As_B in zinc-blende BAs"}, {"member": "As_Al in zinc-blende AlAs", "r²SCAN": 0.08}, {"member": "As_Ga in zinc-blende GaP", "note": "Its own record has further notes.", "r²SCAN": 0.06}, {"member": "As_Zn in wurtzite ZnO", "note": "+2 is never the stable charge. Its own record has further notes. DD-r²SCAN's and HISS's rest on an extended curve.", "HSE06": 0.01, "DD-r²SCAN": 0.01, "HISS": 0.0}, {"member": "As_Ga in wurtzite GaN", "note": "+1 is never the stable charge."}, {"member": "As_Ga in β-Ga₂O₃", "note": "It lies on site 1 of Ga's 2 kinds (4 O at a mean 1.84 Å in the crystal). +1 is never the stable charge.", "r²SCAN": 0.08}, {"member": "As_Al in wurtzite AlN", "note": "+1 is never the stable charge."}, {"member": "As_Al in α-Al₂O₃", "note": "+1 is never the stable charge."}]}]}